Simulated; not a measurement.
{"formula": "CrTiVS4", "space_group": "Cm", "property": "band gap and magnetic moments under pressure", "method": {"name": "r²SCAN, from cells of slightly less and more volume with the shape and atoms relaxed, at 0 K", "program": "dft", "known_error": "In our tests of r²SCAN on nine mostly stiff crystals without moments, the gap's dE/d ln V was on average 1.0 eV from the measured one and its dE/dP 7 meV per GPa, though a soft crystal's error per GPa can be many times that, and those tests say nothing of a magnet's slopes."}, "notes": ["The remaining notes are on the crystal's structure and ground state.", "r²SCAN can choose the wrong magnetic order, or give one to a crystal that really has none."], "caution": "The crystal's structure or ground state is in some doubt; see the notes after the results.", "values": {"gap_slope_with_pressure_meV_per_GPa": -13.4, "gap_slope_with_log_volume_eV": 1.03, "least_direct_gap_slope_with_log_volume_eV": 1.1, "log_moment_slope_with_log_volume": 0.73, "hydrostatic_bulk_modulus_GPa": 76.6}, "structure": {"cell": {"a": 12.808, "b": 3.474, "c": 6.031, "beta": 117.1}, "sites": [["Cr", "2a", 0, 0, 0], ["Ti", "2a", 0.4828, 0, 0.4402], ["V", "2a", 0.7367, 0, 0.7228], ["S", "2a", 0.1089, 0, 0.7526], ["S", "2a", 0.3775, 0, 0.7042], ["S", "2a", 0.6203, 0, 0.2635], ["S", "2a", 0.8637, 0, 0.1682]], "relaxed_in": "r²SCAN", "starting_structure": "a calculated one from the Open Quantum Materials Database"}, "ground_state": {"method": "r²SCAN", "program": "dft", "energy_above_hull_meV_per_atom": 32, "band_gap_eV": 0.15, "magnetic_order": "antiferromagnetic"}, "notes_on_the_results": {"notes": ["With 1% less and more volume (steps of 0.01 in ln V), and the shape and atoms relaxed, in the same magnetic order, the pressure changes by +0.78 and −0.75 GPa, which is a bulk modulus of 76.6 GPa. Each 1% of volume changes a by 0.39%, b by 0.32% and c by 0.33%, and the angles too.", "The r²SCAN gap changes by −10 meV when squeezed and by +10 meV when stretched, so dE/d ln V is 1.03 eV and dE/dP is −13.4 meV per GPa.", "The least direct gap changes by −10 meV when squeezed and by +12 meV when stretched, so its dE/d ln V is 1.10 eV and its dE/dP is −14.3 meV per GPa.", "The integral of the spin density's size, which is 0.94 μB per atom, changes by −0.74% when squeezed and by +0.72% when stretched, so d ln m/d ln V is 0.73.", "The remaining notes are on the crystal's structure and ground state.", "Calculated moments can open a gap as narrow as this crystal's in one that is really a metal, as r²SCAN's do in TaSe₂, though a real gap may also be wider."]}, "run_times": {"this_property": ["r²SCAN relaxation in a fixed cell, 7 runs (14 atoms, 162 k-points, spin-polarised): from 25 s (1 step) to 60 s (5 steps) on 16 vCPUs (AMD EPYC), summing to 4.9 min.", "r²SCAN single point with band energies, 3 runs (14 atoms, 162 k-points, spin-polarised): from 41 s (bands at 182 k-points) to 43 s (bands at 159 k-points) on 16 vCPUs (AMD EPYC), summing to 2.1 min.", "Together these used 1.9 vCPU-hours."]}}